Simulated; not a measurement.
{"step": "CH2CHCH2* → CH2CHCH* + H*", "covered_by": "Si*, 18 in the cell, or 16.1 a nm²", "face": "CoSi₂(111)", "about": "Part of a network of reactions for the thermal atomic layer deposition of CoSi2 on itself. The slab was cut from the crystal at rev-vdW-DF2's lattice (a = 5.349 Å), and is 10.7 Å thick, with its lowest 50% of atoms held and Si outermost. In rev-vdW-DF2 it had the lowest surface energy of 18 endings of 9 low-index faces that aren't polar, each in its smallest cell, at chemical potentials midway between those of the film's equilibria with its two neighbouring solids. In rev-vdW-DF2's tests of this slab with Cl, CO and an adatom, a finer k-mesh than the energies' moved an energy of adsorption by up to 0.02 eV (1.6%), a wider cell (where the site was the same) by 0.01 eV (1.2%), and more held layers by 0.09 eV (7.5%), where the percentages are of those energies' mean size.", "method": "Plane-wave PAW DFT in our DFT code. rev-vdW-DF2 made the structures and vibrations, from starts that learned potentials proposed, and r²SCAN+rVV10, optB88-vdW and RPBE are single points on those structures. optB88-vdW is close kin to rev-vdW-DF2, so their agreement shows little. RPBE has no dispersion, so it binds large fragments too weakly, to the slab and to each other. A star marks what is adsorbed. Energies are electronic, with no zero-point energy unless they say so. PET-MAD ran with D3 dispersion. The slab is Co36Si72, with its lowest 54 atoms held, in a cell of 1.12 nm² by 30 Å, with a dipole correction. Its k-mesh is 2×2 shifted for structures and 3×3 shifted for energies, which are extrapolated from a Gaussian smearing of 0.2 eV. Each energy had a search for lower electronic states. rev-vdW-DF2's also tested for a magnet, and the other methods have spin only where it found one. In a bond or a structure the slab's atoms are marked (s) and the layer's (l), and z is from the slab's highest atom under the layer alone. Atoms count as bonded within 1.22 times the sum of their covalent radii plus 0.1 Å, and hollows of different stacking aren't told apart. Wavenumbers are with the slab held still, so by the reduced mass the stretch of a bond to one of its atoms is too low, by up to about half where that atom is much the lighter. The layer is held still too, so the stretch of a heavy atom's bond to one of its light atoms can be several times too low. The layer serves as the surface. Its atoms stay near their places in the lowest arrangement found in which all touch the slab, and none of the slab's moves by over about 1.8 Å. Each energy is taken against that layer alone. Whatever the equation names is added to the whole layer. Whether such a layer would form, or last at a process's temperature, isn't tested here. Each reactant and product is at its lowest found, in a cell of its own with the whole layer.", "the_layer_alone_in_rev-vdW-DF2": {"copies_by_their_bonds": {"Si to 1 Si": 9, "Si to 1 Co and 3 Si": 9}, "contacts_of_bonding_length_between_copies": {"Si–Si": 27}}, "search": "The learned potential PET-MAD began 18 scans and 40 guesses with the bonds half made, and refined the lowest. DFT tried 3 of its lowest paths, and a lower one may exist. Moves between sites are taken to be faster than the step.", "known_errors": ["Against 15 barriers of small molecules on Ru, Rh, Ir and NiAl, derived from measurements (three are those of functionals that match molecular beams, one of them RPBE), the mean absolute error was 0.41 eV (46% of the mean size) in rev-vdW-DF2, 0.50 (55%) in r²SCAN+rVV10, 0.35 (39%) in optB88-vdW and 0.16 (18%) in RPBE. On average rev-vdW-DF2 put the 7 from the gas 0.56 eV (77%) too low, the 5 splittings on the surface 0.29 eV (31%) too low and the 3 recombinations 0.28 eV (22%) too high. In rev-vdW-DF2, 29 differences between them of over 0.2 eV (0.87 on average) were 58% off, and 86% had the right sign. So rev-vdW-DF2 missed our pass mark (0.2 eV and 25%, with differences under 50% off and 85% right in sign). RPBE met it. Trends between faces are barely tested. No measured case had a halogen, a precursor or a large ligand, or was on Mo or a silicide.", "That check is of clean faces. Among spectators only two values were checked, water's binding among O on Ru and CO's barrier to burning among O on Rh (with 0.44 of a layer, against the measured 0.5), and the mean absolute error was 0.18 eV (20% of the mean size) in rev-vdW-DF2, 0.33 (37%) in r²SCAN+rVV10, 0.18 (21%) in optB88-vdW and 0.27 (30%) in RPBE. These are too few for a pass.", "A lower arrangement may exist. A fragment that is no step's reactant has seldom had such a start.", "Of 161 random states and tops on covered faces, a search twice as long from another seed found one lower by over 0.1 eV for 29 (18%), by 1.12 eV at most, and only a higher one for 25. It found one for 1 of the 2 that had none.", "In 14 random cases with no spin in the narrower cells, VASP's r²SCAN+rVV10 gave the saddles' heights over their two ends within 0.008 eV of this program's on average (1.0% of their mean size), and 0.04 eV at worst."], "outcome": "The top is a saddle that was converged on DFT's forces, with a negative curvature along its mode. DFT relaxations from its two sides gave the structures before and after it. Those could stop at 0.05 eV/Å, so either may be a shelf and no true minimum.", "top_above_the_reactants_eV": {"covered": {"rev-vdW-DF2": 1.5, "r²SCAN+rVV10": 1.6, "optB88-vdW": 1.49, "RPBE": 1.46, "range": "0.14 eV, 9% of their mean size (0.11 eV without RPBE)"}, "clean": {"rev-vdW-DF2": 0.89, "r²SCAN+rVV10": 1.02, "optB88-vdW": 0.83, "RPBE": 0.72}}, "top_above_the_products_eV": {"covered": {"rev-vdW-DF2": 1.3, "r²SCAN+rVV10": 1.42, "optB88-vdW": 1.39, "RPBE": 1.35, "range": "0.12 eV, 9% of their mean size (0.12 eV without RPBE)"}, "clean": {"rev-vdW-DF2": 0.93, "r²SCAN+rVV10": 1.13, "optB88-vdW": 0.88, "RPBE": 0.7}}, "reaction_energy_eV": {"covered": {"rev-vdW-DF2": 0.2, "r²SCAN+rVV10": 0.18, "optB88-vdW": 0.1, "RPBE": 0.1, "range": "0.10 eV, 69% of their mean size (0.10 eV without RPBE)", "signs": "agree"}, "clean": {"rev-vdW-DF2": -0.05, "r²SCAN+rVV10": -0.12, "optB88-vdW": -0.05, "RPBE": 0.02}}, "rise_of_the_top_from_the_clean_face_eV": {"rev-vdW-DF2": 0.17, "r²SCAN+rVV10": 0.16, "optB88-vdW": 0.11, "RPBE": 0.24, "range": "0.13 eV, 76% of their mean size (0.06 eV without RPBE)", "signs": "agree"}, "rates": {"about": "By transition-state theory, at kT/h over the highest in free energy of the top and the two sides, with no tunnelling, diffusion or count of equivalent paths. Where two fragments meet, a constant is per site, and is to be multiplied by both coverages. The adsorbate's atoms vibrate harmonically on a rigid slab, with imaginary modes and those under 50 cm⁻¹ raised to that, which understates the entropy of what is loosely bound. They leave out the layer's own vibrations and the entropy of its arrangements.", "°C": [200, 300, 400], "forward": {"rev-vdW-DF2_zero_point_change_to_the_top_eV": -0.21, "rev-vdW-DF2_prefactor_over_the_top_at_300_°C_per_s": "4.9e+13", "log10_rate_constant_per_s": {"rev-vdW-DF2": [-0.2, 2.3, 4.1], "r²SCAN+rVV10": [-1.2, 1.5, 3.4], "optB88-vdW": [-0.1, 2.4, 4.2], "RPBE": [0.3, 2.7, 4.4], "range": [1.5, 1.2, 1.0], "range_without_RPBE": [1.1, 0.9, 0.8]}}, "backward": {"rev-vdW-DF2_zero_point_change_to_the_top_eV": -0.09, "rev-vdW-DF2_prefactor_over_the_top_at_300_°C_per_s": "4.8e+12", "log10_rate_constant_per_s": {"rev-vdW-DF2": [-0.3, 2.0, 3.6], "r²SCAN+rVV10": [-1.6, 0.9, 2.7], "optB88-vdW": [-1.2, 1.2, 3.0], "RPBE": [-0.9, 1.5, 3.2], "range": [1.3, 1.1, 0.9], "range_without_RPBE": [1.3, 1.1, 0.9]}}}, "in_rev-vdW-DF2": {"apart": {"CH2CHCH2*": "C to 1 Si (×3)", "CH2CHCH*": "C to 1 Si (×2)", "H*": "H to 1 Si"}, "along_the_path": {"before": {"eV_against_the_top_on_the_structures_mesh": -1.05, "parting_C1–H3_Å": 1.1, "bonded": "C to 1 Si (×2)"}, "top": {"eV_against_the_top_on_the_structures_mesh": 0.0, "parting_C1–H3_Å": 1.49, "bonded": "C to 1 Si (×2); H to 1 Si"}, "after": {"eV_against_the_top_on_the_structures_mesh": -1.25, "parting_C1–H3_Å": 3.53, "bonded": "C to 1 Si (×2); H to 1 Si"}}, "at_the_top": {"bonds_to_the_slab_Å": {"C1–Si(l)": [1.96], "H3–Si(l)": [1.79], "C6–Si(l)": [1.92]}, "own_bonds_Å": {"C1–H2": 1.1, "C1–C4": 1.39, "C4–H5": 1.1, "C4–C6": 1.49, "C6–H7": 1.11, "C6–H8": 1.1}, "bader_charge_e": -1.18, "bader_charges_e": {"C1": -0.64, "H2": 0.04, "H3": -0.08, "C4": 0.0, "H5": 0.04, "C6": -0.63, "H7": 0.05, "H8": 0.04}, "work_function_eV": {"the_layer_alone": 5.13, "with_it": 4.29}, "wavenumbers_cm-1": "1147i 75 160 182 350 435 485 544 659 726 850 911 983 1066 1079 1126 1220 1294 1339 1447 2839 2943 2979 3008", "structure_Å": "C1 0.00 0.00 4.30; H2 -0.85 -0.19 4.97; H3 0.47 -1.33 3.81; C4 1.10 0.55 4.94; H5 1.00 0.75 6.01; C6 2.50 0.68 4.44; H7 3.06 -0.21 4.82; H8 2.99 1.55 4.91; Si(l) -0.67 0.53 2.54; Si(l) 0.96 -2.55 2.60; Si(l) 2.87 0.68 2.55"}}, "run_times": ["a search for a fragment's layers with the learned potential PET-MAD (134 atoms): 4,875 s on 16 vCPUs (AMD EPYC).", "anneals by molecular dynamics, and relaxations with a learned potential, and not DFT (126 atoms): 145 s on one shared H100.", "relaxations with a learned potential, and not DFT (126 atoms): 2 s on one shared H100.", "rev-vdW-DF2 relaxation of a slab in our DFT code, 3 runs (126 atoms): 55 to 87 s each on 16 vCPUs (AMD EPYC).", "rev-vdW-DF2 single point on a slab in our DFT code, with a search for lower electronic states, 4 runs (126 to 134 atoms): 33 to 470 s each on 16 vCPUs (AMD EPYC).", "a search for a fragment's poses with the learned potential PET-MAD (134 atoms): 896 s on 16 vCPUs (Intel Xeon).", "a search for a step's saddles with the learned potential PET-MAD (134 atoms): 1,960 s on 16 vCPUs (Intel Xeon).", "rev-vdW-DF2 search for a saddle and its ends in our DFT code, with the learned potential PET-MAD choosing the steps (134 atoms): 1,246 s on 16 vCPUs (Intel Xeon).", "r²SCAN+rVV10 single point on a slab in our DFT code, with a search for lower electronic states, 2 runs (126 to 134 atoms): 173 to 220 s each on 16 vCPUs (AMD EPYC).", "optB88-vdW single point on a slab in our DFT code, with a search for lower electronic states, 2 runs (126 to 134 atoms): 64 to 70 s each on 16 vCPUs (AMD EPYC).", "RPBE single point on a slab in our DFT code, with a search for lower electronic states, 2 runs (126 to 134 atoms): 43 to 60 s each on 16 vCPUs (AMD EPYC).", "rev-vdW-DF2 force constants of an adsorbate by finite differences in our DFT code, 2 runs (134 atoms): 394 to 438 s each on 16 vCPUs (AMD EPYC)."]}